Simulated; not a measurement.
{"material": "amorphous Dy₀.₆Ba₀.₄O₁.₃ on 4H-SiC", "family": "amorphous insulators on GaN and silicon carbide", "design": {"channel": "4H-SiC", "host": "Dy", "guest": "Ba", "share": 0.4, "nitrogen": 0}, "what": "one periodic stack of amorphous Dy₀.₆Ba₀.₄O₁.₃ and 4H-SiC(0001), with two interfaces", "formula": "Ba16Dy24C120H24O64Si120", "method": "Quenched from the melt with the learned potential PET-MAD, and partly relaxed in r²SCAN (our DFT code) with the channel's inner planes held. The barriers use this stack's line-up, HSE06 edges for the channel, and dielectric-dependent PBE0 edges for the vibrating glass. The channel is two mirrored halves, whose backs are capped with hydrogen and face each other across a gap.", "check_against_measurements": {"summary": "Barriers for holes were compared with 18 photoemission values from three groups, mostly of simple oxides on GaN. A change of insulator within one group's values was 0.63 eV off, against 1.03 eV for predicting no change, but among the metal oxides alone it was hardly better than predicting no change. Barriers for electrons failed the same check (1.6 eV off, no better than no change), and oxynitrides, the interface's own dipole and the other properties are unchecked.", "properties": {"barrier for holes": {"bar": "missed, with an error in a change of 0.63 eV, where 0.5 was allowed and predicting no change gives 1.03", "least_change_taken_as_resolved": "0.65 eV"}}, "failed": {"barrier for electrons": "an error in a change of 1.63 eV, against a bar of 0.50 and 1.60 for predicting no change"}}, "known_limit": "Against 12 measured cases on GaN and SiC, ten of this method's conduction edges were within about 0.8 eV, as often high as low. MgO's was about 3 eV too low, and that of an oxide of Al and Ti 1.5 eV too high. So a change in the barrier for electrons between insulators was no better than predicting none. Where our DFT code holds a lanthanide's 4f shell in the core, it uses pslibrary's PAW files with an added f projector. That projector was set by agreement with VASP, so a repeat in VASP isn't wholly independent.", "caveats": ["The learned potential treated Dy as Y. DFT has Dy with its 4f shell in the core, so the edges leave out any 4f levels.", "By our own rule, a cell is partly crystallised if its cations' strongest Bragg peak is over half a perfect crystal's. Glassy ones have 0.15 to 0.4 of it, and some lie between.", "The hybrid's gaps of these glasses can miss those of real films by about 2 eV either way. Silica's is 9.9 eV against a measured 8.9 (Afanas'ev and Stesmans, 2000), and MgO's barriers on GaN are 2.3 eV for holes and 0.1 for electrons, against a measured 1.2 and 2.8 (Supardan and colleagues, 2019)."], "quench_ps": 13.8, "partly_crystallised": false, "strongest_bragg_peak_of_the_cations": 0.239, "barriers_ev": {"electrons": 0.853, "holes": 0.824}, "r2scan_gap_at_one_k_point_ev": 0.141, "largest_force_left_ev_angstrom": 0.123, "structure_from_learned_potential": {"lattice_angstrom": [[9.228, 5.328, 0.0], [-9.228, 5.328, 0.0], [0.0, 0.0, 51.379]], "sites_fractional": [["Si", 0.0033, 0.5016, 0.5352], ["Si", 0.1573, 0.8339, 0.5364], ["Si", 0.0015, 0.0055, 0.5345], ["Si", 0.172, 0.3405, 0.5342], ["Si", 0.3347, 0.6703, 0.535], ["Si", 0.3325, 0.1652, 0.5237], ["Si", 0.4977, 0.4956, 0.5338], ["Si", 0.6752, 0.8349, 0.5353], ["Si", 0.4994, 0.0001, 0.5364], ["Si", 0.6673, 0.3287, 0.5332], ["Si", 0.8271, 0.6573, 0.5337], ["Si", 0.834, 0.1679, 0.5349], ["C", 0.1671, 0.6715, 0.5227], ["C", 0.3298, 0.9957, 0.5222], ["C", 0.1669, 0.1697, 0.5209], ["C", 0.3354, 0.5036, 0.5214], ["C", 0.5045, 0.8359, 0.5232], ["C", 0.5014, 0.332, 0.5202], ["C", 0.6645, 0.6636, 0.5216], ["C", 0.8361, 0.0029, 0.5217], ["C", 0.6653, 0.1628, 0.5217], ["C", 0.834, 0.4963, 0.5212], ["C", 0.9945, 0.8332, 0.5224], ["C", 0.0021, 0.3347, 0.522], ["Si", 0.1662, 0.6674, 0.4854], ["Si", 0.3327, 0.9974, 0.4841], ["Si", 0.1652, 0.1672, 0.4835], ["Si", 0.3336, 0.5016, 0.4847], ["Si", 0.5016, 0.8341, 0.4856], ["Si", 0.5015, 0.3344, 0.4833], ["Si", 0.6661, 0.6667, 0.4848], ["Si", 0.8332, 0.0001, 0.4849], ["Si", 0.6669, 0.1654, 0.4849], ["Si", 0.8341, 0.4993, 0.4846], ["Si", 0.9984, 0.8327, 0.4851], ["Si", 0.0002, 0.3341, 0.4851], ["C", 0.1667, 0.5, 0.4722], ["C", 0.3333, 0.8333, 0.4722], ["C", 0.1667, 1.0, 0.4722], ["C", 0.3333, 0.3333, 0.4722], ["C", 0.5, 0.6667, 0.4722], ["C", 0.5, 0.1667, 0.4722], ["C", 0.6667, 0.5, 0.4722], ["C", 0.8333, 0.8333, 0.4722], ["C", 0.6667, 1.0, 0.4722], ["C", 0.8333, 0.3333, 0.4722], ["C", 0.0, 0.6667, 0.4722], ["C", 0.0, 0.1667, 0.4722], ["Si", 0.1667, 0.5, 0.4354], ["Si", 0.3333, 0.8333, 0.4354], ["Si", 0.1667, 1.0, 0.4354], ["Si", 0.3333, 0.3333, 0.4354], ["Si", 0.5, 0.6667, 0.4354], ["Si", 0.5, 0.1667, 0.4354], ["Si", 0.6667, 0.5, 0.4354], ["Si", 0.8333, 0.8333, 0.4354], ["Si", 0.6667, 1.0, 0.4354], ["Si", 0.8333, 0.3333, 0.4354], ["Si", 0.0, 0.6667, 0.4354], ["Si", 0.0, 0.1667, 0.4354], ["C", 0.1667, 0.6667, 0.4231], ["C", 0.3333, 0.0, 0.4231], ["C", 0.1667, 0.1667, 0.4231], ["C", 0.3333, 0.5, 0.4231], ["C", 0.5, 0.8333, 0.4231], ["C", 0.5, 0.3333, 0.4231], ["C", 0.6667, 0.6667, 0.4231], ["C", 0.8333, 0.0, 0.4231], ["C", 0.6667, 0.1667, 0.4231], ["C", 0.8333, 0.5, 0.4231], ["C", 0.0, 0.8333, 0.4231], ["C", 0.0, 0.3333, 0.4231], ["Si", 0.1667, 0.6667, 0.3863], ["Si", 0.3333, 0.0, 0.3863], ["Si", 0.1667, 0.1667, 0.3863], ["Si", 0.3333, 0.5, 0.3863], ["Si", 0.5, 0.8333, 0.3863], ["Si", 0.5, 0.3333, 0.3863], ["Si", 0.6667, 0.6667, 0.3863], ["Si", 0.8333, 0.0, 0.3863], ["Si", 0.6667, 0.1667, 0.3863], ["Si", 0.8333, 0.5, 0.3863], ["Si", 0.0, 0.8333, 0.3863], ["Si", 0.0, 0.3333, 0.3863], ["C", 1.0, 0.5, 0.3742], ["C", 0.1667, 0.8333, 0.3742], ["C", 0.0, 0.0, 0.3742], ["C", 0.1667, 0.3333, 0.3742], ["C", 0.3333, 0.6667, 0.3742], ["C", 0.3333, 0.1667, 0.3742], ["C", 0.5, 0.5, 0.3742], ["C", 0.6667, 0.8333, 0.3742], ["C", 0.5, 1.0, 0.3742], ["C", 0.6667, 0.3333, 0.3742], ["C", 0.8333, 0.6667, 0.3742], ["C", 0.8333, 0.1667, 0.3742], ["Si", 1.0, 0.5, 0.3374], ["Si", 0.1667, 0.8333, 0.3374], ["Si", 0.0, 0.0, 0.3374], ["Si", 0.1667, 0.3333, 0.3374], ["Si", 0.3333, 0.6667, 0.3374], ["Si", 0.3333, 0.1667, 0.3374], ["Si", 0.5, 0.5, 0.3374], ["Si", 0.6667, 0.8333, 0.3374], ["Si", 0.5, 1.0, 0.3374], ["Si", 0.6667, 0.3333, 0.3374], ["Si", 0.8333, 0.6667, 0.3374], ["Si", 0.8333, 0.1667, 0.3374], ["C", 0.1667, 0.6667, 0.3251], ["C", 0.3333, 0.0, 0.3251], ["C", 0.1667, 0.1667, 0.3251], ["C", 0.3333, 0.5, 0.3251], ["C", 0.5, 0.8333, 0.3251], ["C", 0.5, 0.3333, 0.3251], ["C", 0.6667, 0.6667, 0.3251], ["C", 0.8333, 0.0, 0.3251], ["C", 0.6667, 0.1667, 0.3251], ["C", 0.8333, 0.5, 0.3251], ["C", 0.0, 0.8333, 0.3251], ["C", 0.0, 0.3333, 0.3251], ["H", 0.1667, 0.6667, 0.3043], ["H", 0.3333, 0.0, 0.3043], ["H", 0.1667, 0.1667, 0.3043], ["H", 0.3333, 0.5, 0.3043], ["H", 0.5, 0.8333, 0.3043], ["H", 0.5, 0.3333, 0.3043], ["H", 0.6667, 0.6667, 0.3043], ["H", 0.8333, 0.0, 0.3043], ["H", 0.6667, 0.1667, 0.3043], ["H", 0.8333, 0.5, 0.3043], ["H", 0.0, 0.8333, 0.3043], ["H", 0.0, 0.3333, 0.3043], ["Si", 0.0028, 0.4994, 0.9983], ["Si", 0.1657, 0.8352, 0.9977], ["Si", 0.9984, 0.9956, 0.9998], ["Si", 0.1618, 0.3276, 0.9988], ["Si", 0.3399, 0.6657, 0.9982], ["Si", 0.332, 0.1669, 0.9982], ["Si", 0.4978, 0.4974, 0.0069], ["Si", 0.6659, 0.8364, 0.0075], ["Si", 0.5034, 0.0031, 0.9976], ["Si", 0.6692, 0.3314, 0.9993], ["Si", 0.8338, 0.6676, 0.9987], ["Si", 0.8374, 0.1718, 0.9994], ["C", 0.1713, 0.6682, 0.0103], ["C", 0.3352, 0.0017, 0.0108], ["C", 0.1657, 0.1642, 0.0119], ["C", 0.3309, 0.4968, 0.0124], ["C", 0.4989, 0.835, 0.0124], ["C", 0.5012, 0.3318, 0.0119], ["C", 0.6659, 0.6672, 0.0123], ["C", 0.8341, 0.0014, 0.0126], ["C", 0.6679, 0.1664, 0.012], ["C", 0.8345, 0.5009, 0.0113], ["C", 0.9983, 0.8304, 0.0123], ["C", 0.002, 0.335, 0.0125], ["Si", 0.1672, 0.6671, 0.0478], ["Si", 0.3333, 0.0003, 0.048], ["Si", 0.1665, 0.1658, 0.0485], ["Si", 0.3314, 0.499, 0.0495], ["Si", 0.4987, 0.8343, 0.0495], ["Si", 0.4997, 0.3317, 0.0495], ["Si", 0.6674, 0.6667, 0.0503], ["Si", 0.8343, 0.0014, 0.0498], ["Si", 0.667, 0.167, 0.0486], ["Si", 0.8346, 0.5002, 0.0483], ["Si", 0.0007, 0.8326, 0.0487], ["Si", 0.0001, 0.3339, 0.0487], ["C", 0.1667, 0.5, 0.0612], ["C", 0.3333, 0.8333, 0.0612], ["C", 0.1667, 1.0, 0.0612], ["C", 0.3333, 0.3333, 0.0612], ["C", 0.5, 0.6667, 0.0612], ["C", 0.5, 0.1667, 0.0612], ["C", 0.6667, 0.5, 0.0612], ["C", 0.8333, 0.8333, 0.0612], ["C", 0.6667, 1.0, 0.0612], ["C", 0.8333, 0.3333, 0.0612], ["C", 0.0, 0.6667, 0.0612], ["C", 0.0, 0.1667, 0.0612], ["Si", 0.1667, 0.5, 0.098], ["Si", 0.3333, 0.8333, 0.098], ["Si", 0.1667, 1.0, 0.098], ["Si", 0.3333, 0.3333, 0.098], ["Si", 0.5, 0.6667, 0.098], ["Si", 0.5, 0.1667, 0.098], ["Si", 0.6667, 0.5, 0.098], ["Si", 0.8333, 0.8333, 0.098], ["Si", 0.6667, 1.0, 0.098], ["Si", 0.8333, 0.3333, 0.098], ["Si", 0.0, 0.6667, 0.098], ["Si", 0.0, 0.1667, 0.098], ["C", 0.1667, 0.6667, 0.1103], ["C", 0.3333, 0.0, 0.1103], ["C", 0.1667, 0.1667, 0.1103], ["C", 0.3333, 0.5, 0.1103], ["C", 0.5, 0.8333, 0.1103], ["C", 0.5, 0.3333, 0.1103], ["C", 0.6667, 0.6667, 0.1103], ["C", 0.8333, 0.0, 0.1103], ["C", 0.6667, 0.1667, 0.1103], ["C", 0.8333, 0.5, 0.1103], ["C", 0.0, 0.8333, 0.1103], ["C", 0.0, 0.3333, 0.1103], ["Si", 0.1667, 0.6667, 0.147], ["Si", 0.3333, 0.0, 0.147], ["Si", 0.1667, 0.1667, 0.147], ["Si", 0.3333, 0.5, 0.147], ["Si", 0.5, 0.8333, 0.147], ["Si", 0.5, 0.3333, 0.147], ["Si", 0.6667, 0.6667, 0.147], ["Si", 0.8333, 0.0, 0.147], ["Si", 0.6667, 0.1667, 0.147], ["Si", 0.8333, 0.5, 0.147], ["Si", 0.0, 0.8333, 0.147], ["Si", 0.0, 0.3333, 0.147], ["C", 1.0, 0.5, 0.1592], ["C", 0.1667, 0.8333, 0.1592], ["C", 0.0, 0.0, 0.1592], ["C", 0.1667, 0.3333, 0.1592], ["C", 0.3333, 0.6667, 0.1592], ["C", 0.3333, 0.1667, 0.1592], ["C", 0.5, 0.5, 0.1592], ["C", 0.6667, 0.8333, 0.1592], ["C", 0.5, 1.0, 0.1592], ["C", 0.6667, 0.3333, 0.1592], ["C", 0.8333, 0.6667, 0.1592], ["C", 0.8333, 0.1667, 0.1592], ["Si", 1.0, 0.5, 0.196], ["Si", 0.1667, 0.8333, 0.196], ["Si", 0.0, 0.0, 0.196], ["Si", 0.1667, 0.3333, 0.196], ["Si", 0.3333, 0.6667, 0.196], ["Si", 0.3333, 0.1667, 0.196], ["Si", 0.5, 0.5, 0.196], ["Si", 0.6667, 0.8333, 0.196], ["Si", 0.5, 1.0, 0.196], ["Si", 0.6667, 0.3333, 0.196], ["Si", 0.8333, 0.6667, 0.196], ["Si", 0.8333, 0.1667, 0.196], ["C", 0.1667, 0.6667, 0.2083], ["C", 0.3333, 0.0, 0.2083], ["C", 0.1667, 0.1667, 0.2083], ["C", 0.3333, 0.5, 0.2083], ["C", 0.5, 0.8333, 0.2083], ["C", 0.5, 0.3333, 0.2083], ["C", 0.6667, 0.6667, 0.2083], ["C", 0.8333, 0.0, 0.2083], ["C", 0.6667, 0.1667, 0.2083], ["C", 0.8333, 0.5, 0.2083], ["C", 0.0, 0.8333, 0.2083], ["C", 0.0, 0.3333, 0.2083], ["H", 0.1667, 0.6667, 0.2291], ["H", 0.3333, 0.0, 0.2291], ["H", 0.1667, 0.1667, 0.2291], ["H", 0.3333, 0.5, 0.2291], ["H", 0.5, 0.8333, 0.2291], ["H", 0.5, 0.3333, 0.2291], ["H", 0.6667, 0.6667, 0.2291], ["H", 0.8333, 0.0, 0.2291], ["H", 0.6667, 0.1667, 0.2291], ["H", 0.8333, 0.5, 0.2291], ["H", 0.0, 0.8333, 0.2291], ["H", 0.0, 0.3333, 0.2291], ["Dy", 0.1658, 0.974, 0.7972], ["O", 0.7029, 0.8353, 0.5669], ["O", 0.4055, 0.1421, 0.7925], ["Dy", 0.0132, 0.3156, 0.9334], ["Dy", 0.9083, 0.8272, 0.5895], ["Ba", 0.5077, 0.6491, 0.5935], ["Dy", 0.6164, 0.3479, 0.7905], ["O", 0.1408, 0.8475, 0.568], ["O", 0.263, 0.8168, 0.6974], ["O", 0.8376, 0.5178, 0.8055], ["O", 0.9656, 0.5044, 0.9132], ["O", 0.2026, 0.2299, 0.6216], ["O", 0.4893, 0.8317, 0.7882], ["O", 0.0225, 0.1083, 0.9189], ["O", 0.8781, 0.6429, 0.6177], ["O", 0.3376, 0.1819, 0.9666], ["Dy", 0.7037, 0.8285, 0.6576], ["Ba", 0.2341, 0.7128, 0.9321], ["Dy", 0.334, 0.4015, 0.6507], ["O", 0.7572, 0.8718, 0.8375], ["O", 0.105, 0.1427, 0.7835], ["Ba", 0.8229, 0.9821, 0.7878], ["O", 0.8075, 0.6624, 0.9677], ["Ba", 0.5718, 0.6976, 0.7345], ["O", 0.7234, 0.2038, 0.7962], ["Ba", 0.1008, 0.3217, 0.7476], ["Dy", 0.0206, 0.2163, 0.5924], ["O", 0.1657, 0.4667, 0.8126], ["Ba", 0.2005, 0.7201, 0.6016], ["O", 0.0063, 0.5048, 0.567], ["Dy", 0.7369, 0.0672, 0.7055], ["O", 0.1832, 0.3386, 0.5655], ["O", 0.3177, 0.0066, 0.9173], ["O", 0.1215, 0.9523, 0.6671], ["Dy", 0.0396, 0.0803, 0.6518], ["O", 0.2458, 0.8231, 0.8211], ["Dy", 0.9754, 0.3655, 0.6626], ["O", 0.6469, 0.3817, 0.9145], ["O", 0.817, 0.6364, 0.5654], ["Dy", 0.8149, 0.4152, 0.8812], ["O", 0.5993, 0.1636, 0.7115], ["O", 0.4318, 0.9085, 0.6383], ["Ba", 0.4005, 0.4529, 0.94], ["O", 0.4801, 0.6373, 0.6453], ["Dy", 0.0174, 0.7225, 0.6776], ["Ba", 0.4876, 0.0198, 0.7558], ["Ba", 0.3973, 0.2134, 0.5862], ["O", 0.832, 0.4566, 0.6737], ["O", 0.8655, 0.9461, 0.6213], ["Ba", 0.2861, 0.3173, 0.8188], ["O", 0.9977, 0.4938, 0.9667], ["O", 0.6592, 0.3244, 0.9679], ["O", 0.4823, 0.0051, 0.5677], ["O", 0.7437, 0.1649, 0.9178], ["Dy", 0.5473, 0.1565, 0.9328], ["O", 0.9828, 0.9849, 0.9689], ["O", 0.1322, 0.5996, 0.6584], ["O", 0.0332, 0.5104, 0.7681], ["O", 0.9161, 0.7997, 0.7923], ["Dy", 0.8191, 0.5015, 0.9431], ["O", 0.2216, 0.4718, 0.9191], ["Dy", 0.3651, 0.7486, 0.6672], ["O", 0.8512, 0.1735, 0.9686], ["Dy", 0.7697, 0.6692, 0.8274], ["Ba", 0.938, 0.081, 0.8629], ["O", 0.7965, 0.709, 0.6713], ["O", 0.8687, 0.2942, 0.8529], ["O", 0.4867, 0.3637, 0.6688], ["Dy", 0.8204, 0.453, 0.592], ["Ba", 0.1347, 0.8341, 0.8624], ["Dy", 0.2577, 0.6734, 0.7912], ["O", 0.3345, 0.672, 0.5666], ["O", 0.0176, 0.0289, 0.5663], ["Ba", 0.7619, 0.9611, 0.9397], ["Ba", 0.5356, 0.9861, 0.8253], ["O", 0.3095, 0.5958, 0.7452], ["Dy", 0.9191, 0.6334, 0.7672], ["O", 0.4893, 0.4662, 0.5647], ["O", 0.5727, 0.8326, 0.691], ["Dy", 0.1756, 0.6821, 0.7311], ["Dy", 0.6963, 0.4935, 0.6488], ["O", 0.8669, 0.6183, 0.8616], ["O", 0.6543, 0.3193, 0.5645], ["O", 0.374, 0.6645, 0.9679], ["Dy", 0.9288, 0.3825, 0.8126], ["O", 0.1337, 0.0334, 0.8386], ["O", 0.1896, 0.815, 0.7645], ["Dy", 0.1585, 0.0328, 0.9404], ["O", 0.5637, 0.4817, 0.8154], ["O", 0.9133, 0.3064, 0.7105], ["Ba", 0.4038, 0.0906, 0.6727], ["O", 0.8367, 0.1698, 0.5667], ["O", 0.166, 0.3312, 0.9677], ["Ba", 0.6501, 0.0791, 0.6064], ["O", 0.8414, 0.0643, 0.6689], ["O", 0.6244, 0.3234, 0.6186], ["O", 0.7257, 0.967, 0.7417], ["O", 0.9582, 0.6371, 0.7199], ["O", 0.9281, 0.3151, 0.6201], ["O", 0.1422, 0.3039, 0.6723], ["Dy", 0.7728, 0.3974, 0.715], ["O", 0.5148, 0.9995, 0.9665], ["O", 0.1558, 0.8444, 0.9665], ["O", 0.6999, 0.4587, 0.7528]]}, "structure_after_r2scan": {"lattice_angstrom": [[9.228, 5.328, 0.0], [-9.228, 5.328, 0.0], [0.0, 0.0, 51.379]], "sites_fractional": [["Si", 0.0017, 0.501, 0.5353], ["Si", 0.1574, 0.8341, 0.5362], ["Si", 0.0015, 0.0058, 0.5339], ["Si", 0.1708, 0.3394, 0.5342], ["Si", 0.3335, 0.6694, 0.535], ["Si", 0.3321, 0.165, 0.5242], ["Si", 0.4972, 0.4962, 0.5334], ["Si", 0.6749, 0.8347, 0.5349], ["Si", 0.4993, 0.0003, 0.5362], ["Si", 0.6669, 0.3287, 0.5333], ["Si", 0.8274, 0.6584, 0.5333], ["Si", 0.8332, 0.1673, 0.5348], ["C", 0.1663, 0.6707, 0.5227], ["C", 0.3298, 0.996, 0.522], ["C", 0.1671, 0.1697, 0.5207], ["C", 0.3342, 0.503, 0.5213], ["C", 0.5037, 0.8353, 0.5231], ["C", 0.5008, 0.3318, 0.5202], ["C", 0.6642, 0.6637, 0.5213], ["C", 0.8354, 0.0027, 0.5215], ["C", 0.6653, 0.1633, 0.5216], ["C", 0.8332, 0.4965, 0.5212], ["C", 0.9946, 0.8333, 0.5221], ["C", 0.0012, 0.3344, 0.5221], ["Si", 0.166, 0.6672, 0.4855], ["Si", 0.3327, 0.9977, 0.4841], ["Si", 0.1654, 0.1672, 0.4835], ["Si", 0.3333, 0.5014, 0.4848], ["Si", 0.5016, 0.834, 0.4857], ["Si", 0.5012, 0.3341, 0.4833], ["Si", 0.6659, 0.6666, 0.4848], ["Si", 0.8331, 1.0, 0.4849], ["Si", 0.667, 0.1655, 0.485], ["Si", 0.8339, 0.499, 0.4847], ["Si", 0.9983, 0.8326, 0.4851], ["Si", 0.0002, 0.3341, 0.4852], ["C", 0.1667, 0.5, 0.4722], ["C", 0.3333, 0.8333, 0.4722], ["C", 0.1667, 1.0, 0.4722], ["C", 0.3333, 0.3333, 0.4722], ["C", 0.5, 0.6667, 0.4722], ["C", 0.5, 0.1667, 0.4722], ["C", 0.6667, 0.5, 0.4722], ["C", 0.8333, 0.8333, 0.4722], ["C", 0.6667, 1.0, 0.4722], ["C", 0.8333, 0.3333, 0.4722], ["C", 0.0, 0.6667, 0.4722], ["C", 0.0, 0.1667, 0.4722], ["Si", 0.1667, 0.5, 0.4354], ["Si", 0.3333, 0.8333, 0.4354], ["Si", 0.1667, 1.0, 0.4354], ["Si", 0.3333, 0.3333, 0.4354], ["Si", 0.5, 0.6667, 0.4354], ["Si", 0.5, 0.1667, 0.4354], ["Si", 0.6667, 0.5, 0.4354], ["Si", 0.8333, 0.8333, 0.4354], ["Si", 0.6667, 1.0, 0.4354], ["Si", 0.8333, 0.3333, 0.4354], ["Si", 0.0, 0.6667, 0.4354], ["Si", 0.0, 0.1667, 0.4354], ["C", 0.1667, 0.6667, 0.4231], ["C", 0.3333, 0.0, 0.4231], ["C", 0.1667, 0.1667, 0.4231], ["C", 0.3333, 0.5, 0.4231], ["C", 0.5, 0.8333, 0.4231], ["C", 0.5, 0.3333, 0.4231], ["C", 0.6667, 0.6667, 0.4231], ["C", 0.8333, 0.0, 0.4231], ["C", 0.6667, 0.1667, 0.4231], ["C", 0.8333, 0.5, 0.4231], ["C", 0.0, 0.8333, 0.4231], ["C", 0.0, 0.3333, 0.4231], ["Si", 0.1667, 0.6667, 0.3863], ["Si", 0.3333, 0.0, 0.3863], ["Si", 0.1667, 0.1667, 0.3863], ["Si", 0.3333, 0.5, 0.3863], ["Si", 0.5, 0.8333, 0.3863], ["Si", 0.5, 0.3333, 0.3863], ["Si", 0.6667, 0.6667, 0.3863], ["Si", 0.8333, 0.0, 0.3863], ["Si", 0.6667, 0.1667, 0.3863], ["Si", 0.8333, 0.5, 0.3863], ["Si", 0.0, 0.8333, 0.3863], ["Si", 0.0, 0.3333, 0.3863], ["C", 1.0, 0.5, 0.3742], ["C", 0.1667, 0.8333, 0.3742], ["C", 0.0, 0.0, 0.3742], ["C", 0.1667, 0.3333, 0.3742], ["C", 0.3333, 0.6667, 0.3742], ["C", 0.3333, 0.1667, 0.3742], ["C", 0.5, 0.5, 0.3742], ["C", 0.6667, 0.8333, 0.3742], ["C", 0.5, 1.0, 0.3742], ["C", 0.6667, 0.3333, 0.3742], ["C", 0.8333, 0.6667, 0.3742], ["C", 0.8333, 0.1667, 0.3742], ["Si", 1.0, 0.5, 0.3374], ["Si", 0.1667, 0.8333, 0.3374], ["Si", 0.0, 0.0, 0.3374], ["Si", 0.1667, 0.3333, 0.3374], ["Si", 0.3333, 0.6667, 0.3374], ["Si", 0.3333, 0.1667, 0.3374], ["Si", 0.5, 0.5, 0.3374], ["Si", 0.6667, 0.8333, 0.3374], ["Si", 0.5, 1.0, 0.3374], ["Si", 0.6667, 0.3333, 0.3374], ["Si", 0.8333, 0.6667, 0.3374], ["Si", 0.8333, 0.1667, 0.3374], ["C", 0.1667, 0.6667, 0.3251], ["C", 0.3333, 0.0, 0.3251], ["C", 0.1667, 0.1667, 0.3251], ["C", 0.3333, 0.5, 0.3251], ["C", 0.5, 0.8333, 0.3251], ["C", 0.5, 0.3333, 0.3251], ["C", 0.6667, 0.6667, 0.3251], ["C", 0.8333, 0.0, 0.3251], ["C", 0.6667, 0.1667, 0.3251], ["C", 0.8333, 0.5, 0.3251], ["C", 0.0, 0.8333, 0.3251], ["C", 0.0, 0.3333, 0.3251], ["H", 0.1667, 0.6667, 0.3043], ["H", 0.3333, 0.0, 0.3043], ["H", 0.1667, 0.1667, 0.3043], ["H", 0.3333, 0.5, 0.3043], ["H", 0.5, 0.8333, 0.3043], ["H", 0.5, 0.3333, 0.3043], ["H", 0.6667, 0.6667, 0.3043], ["H", 0.8333, 0.0, 0.3043], ["H", 0.6667, 0.1667, 0.3043], ["H", 0.8333, 0.5, 0.3043], ["H", 0.0, 0.8333, 0.3043], ["H", 0.0, 0.3333, 0.3043], ["Si", 0.0042, 0.5001, 0.9981], ["Si", 0.165, 0.8359, 0.9973], ["Si", 0.9959, 0.9943, 0.9996], ["Si", 0.1634, 0.3276, 0.999], ["Si", 0.3409, 0.6668, 0.9981], ["Si", 0.3313, 0.1662, 0.9981], ["Si", 0.4982, 0.4978, 0.0079], ["Si", 0.6656, 0.8362, 0.0076], ["Si", 0.5016, 0.0024, 0.9973], ["Si", 0.6677, 0.33, 0.9989], ["Si", 0.8327, 0.6659, 0.9982], ["Si", 0.8363, 0.1729, 0.9982], ["C", 0.1715, 0.669, 0.0099], ["C", 0.3343, 0.0013, 0.0106], ["C", 0.1648, 0.1631, 0.0117], ["C", 0.331, 0.4971, 0.0124], ["C", 0.4989, 0.8352, 0.0123], ["C", 0.5005, 0.3316, 0.0118], ["C", 0.6668, 0.6675, 0.0125], ["C", 0.8333, 0.0026, 0.0122], ["C", 0.6672, 0.1659, 0.0116], ["C", 0.8341, 0.4998, 0.0109], ["C", 0.9972, 0.8296, 0.0119], ["C", 0.0021, 0.3346, 0.012], ["Si", 0.1675, 0.6673, 0.0476], ["Si", 0.333, 0.0002, 0.0478], ["Si", 0.166, 0.165, 0.0484], ["Si", 0.3313, 0.4989, 0.0496], ["Si", 0.4988, 0.8345, 0.0495], ["Si", 0.4994, 0.3315, 0.0495], ["Si", 0.6677, 0.6669, 0.0505], ["Si", 0.8337, 0.0017, 0.0495], ["Si", 0.6671, 0.1669, 0.0482], ["Si", 0.8348, 0.5, 0.048], ["Si", 0.0005, 0.8321, 0.0484], ["Si", 0.9998, 0.3335, 0.0484], ["C", 0.1667, 0.5, 0.0612], ["C", 0.3333, 0.8333, 0.0612], ["C", 0.1667, 1.0, 0.0612], ["C", 0.3333, 0.3333, 0.0612], ["C", 0.5, 0.6667, 0.0612], ["C", 0.5, 0.1667, 0.0612], ["C", 0.6667, 0.5, 0.0612], ["C", 0.8333, 0.8333, 0.0612], ["C", 0.6667, 1.0, 0.0612], ["C", 0.8333, 0.3333, 0.0612], ["C", 0.0, 0.6667, 0.0612], ["C", 0.0, 0.1667, 0.0612], ["Si", 0.1667, 0.5, 0.098], ["Si", 0.3333, 0.8333, 0.098], ["Si", 0.1667, 1.0, 0.098], ["Si", 0.3333, 0.3333, 0.098], ["Si", 0.5, 0.6667, 0.098], ["Si", 0.5, 0.1667, 0.098], ["Si", 0.6667, 0.5, 0.098], ["Si", 0.8333, 0.8333, 0.098], ["Si", 0.6667, 1.0, 0.098], ["Si", 0.8333, 0.3333, 0.098], ["Si", 0.0, 0.6667, 0.098], ["Si", 0.0, 0.1667, 0.098], ["C", 0.1667, 0.6667, 0.1103], ["C", 0.3333, 0.0, 0.1103], ["C", 0.1667, 0.1667, 0.1103], ["C", 0.3333, 0.5, 0.1103], ["C", 0.5, 0.8333, 0.1103], ["C", 0.5, 0.3333, 0.1103], ["C", 0.6667, 0.6667, 0.1103], ["C", 0.8333, 0.0, 0.1103], ["C", 0.6667, 0.1667, 0.1103], ["C", 0.8333, 0.5, 0.1103], ["C", 0.0, 0.8333, 0.1103], ["C", 0.0, 0.3333, 0.1103], ["Si", 0.1667, 0.6667, 0.147], ["Si", 0.3333, 0.0, 0.147], ["Si", 0.1667, 0.1667, 0.147], ["Si", 0.3333, 0.5, 0.147], ["Si", 0.5, 0.8333, 0.147], ["Si", 0.5, 0.3333, 0.147], ["Si", 0.6667, 0.6667, 0.147], ["Si", 0.8333, 0.0, 0.147], ["Si", 0.6667, 0.1667, 0.147], ["Si", 0.8333, 0.5, 0.147], ["Si", 0.0, 0.8333, 0.147], ["Si", 0.0, 0.3333, 0.147], ["C", 1.0, 0.5, 0.1592], ["C", 0.1667, 0.8333, 0.1592], ["C", 0.0, 0.0, 0.1592], ["C", 0.1667, 0.3333, 0.1592], ["C", 0.3333, 0.6667, 0.1592], ["C", 0.3333, 0.1667, 0.1592], ["C", 0.5, 0.5, 0.1592], ["C", 0.6667, 0.8333, 0.1592], ["C", 0.5, 1.0, 0.1592], ["C", 0.6667, 0.3333, 0.1592], ["C", 0.8333, 0.6667, 0.1592], ["C", 0.8333, 0.1667, 0.1592], ["Si", 1.0, 0.5, 0.196], ["Si", 0.1667, 0.8333, 0.196], ["Si", 0.0, 0.0, 0.196], ["Si", 0.1667, 0.3333, 0.196], ["Si", 0.3333, 0.6667, 0.196], ["Si", 0.3333, 0.1667, 0.196], ["Si", 0.5, 0.5, 0.196], ["Si", 0.6667, 0.8333, 0.196], ["Si", 0.5, 1.0, 0.196], ["Si", 0.6667, 0.3333, 0.196], ["Si", 0.8333, 0.6667, 0.196], ["Si", 0.8333, 0.1667, 0.196], ["C", 0.1667, 0.6667, 0.2083], ["C", 0.3333, 0.0, 0.2083], ["C", 0.1667, 0.1667, 0.2083], ["C", 0.3333, 0.5, 0.2083], ["C", 0.5, 0.8333, 0.2083], ["C", 0.5, 0.3333, 0.2083], ["C", 0.6667, 0.6667, 0.2083], ["C", 0.8333, 0.0, 0.2083], ["C", 0.6667, 0.1667, 0.2083], ["C", 0.8333, 0.5, 0.2083], ["C", 0.0, 0.8333, 0.2083], ["C", 0.0, 0.3333, 0.2083], ["H", 0.1667, 0.6667, 0.2291], ["H", 0.3333, 0.0, 0.2291], ["H", 0.1667, 0.1667, 0.2291], ["H", 0.3333, 0.5, 0.2291], ["H", 0.5, 0.8333, 0.2291], ["H", 0.5, 0.3333, 0.2291], ["H", 0.6667, 0.6667, 0.2291], ["H", 0.8333, 0.0, 0.2291], ["H", 0.6667, 0.1667, 0.2291], ["H", 0.8333, 0.5, 0.2291], ["H", 0.0, 0.8333, 0.2291], ["H", 0.0, 0.3333, 0.2291], ["Dy", 0.1686, 0.0304, 0.8016], ["O", 0.7044, 0.834, 0.5664], ["O", 0.4121, 0.1856, 0.7943], ["Dy", 0.0357, 0.3278, 0.9346], ["Dy", 0.903, 0.8336, 0.5889], ["Ba", 0.5075, 0.6508, 0.5933], ["Dy", 0.6262, 0.3887, 0.7897], ["O", 0.1405, 0.8487, 0.5676], ["O", 0.2608, 0.8283, 0.697], ["O", 0.8546, 0.5473, 0.8048], ["O", 0.9591, 0.4759, 0.9135], ["O", 0.207, 0.2407, 0.6218], ["O", 0.4859, 0.8803, 0.7969], ["O", 0.021, 0.1209, 0.919], ["O", 0.8602, 0.6507, 0.6177], ["O", 0.3377, 0.1821, 0.9664], ["Dy", 0.709, 0.8427, 0.6565], ["Ba", 0.2406, 0.7203, 0.9324], ["Dy", 0.3353, 0.4119, 0.6509], ["O", 0.7894, 0.8944, 0.8389], ["O", 0.0981, 0.1889, 0.7875], ["Ba", 0.8033, 0.9895, 0.7895], ["O", 0.8007, 0.6549, 0.9672], ["Ba", 0.5874, 0.692, 0.726], ["O", 0.7208, 0.2364, 0.7928], ["Ba", 0.1136, 0.3431, 0.7449], ["Dy", 0.0152, 0.2152, 0.5928], ["O", 0.171, 0.5233, 0.8198], ["Ba", 0.1994, 0.7217, 0.6014], ["O", 0.0007, 0.504, 0.5669], ["Dy", 0.7356, 0.0744, 0.7064], ["O", 0.1804, 0.3351, 0.5655], ["O", 0.2994, 0.0073, 0.9161], ["O", 0.1215, 0.9605, 0.6667], ["Dy", 0.043, 0.0931, 0.652], ["O", 0.2441, 0.8887, 0.8264], ["Dy", 0.9759, 0.3739, 0.6631], ["O", 0.6517, 0.3785, 0.9136], ["O", 0.8187, 0.6404, 0.565], ["Dy", 0.8188, 0.4361, 0.8801], ["O", 0.6061, 0.1793, 0.7127], ["O", 0.4257, 0.9157, 0.6383], ["Ba", 0.4183, 0.4653, 0.9423], ["O", 0.4808, 0.6484, 0.6449], ["Dy", 0.027, 0.7332, 0.6792], ["Ba", 0.4983, 0.0476, 0.7591], ["Ba", 0.3949, 0.2211, 0.5866], ["O", 0.8354, 0.4687, 0.6751], ["O", 0.8743, 0.9685, 0.62], ["Ba", 0.2989, 0.3785, 0.8226], ["O", 0.0037, 0.4965, 0.9664], ["O", 0.6554, 0.3205, 0.9674], ["O", 0.4817, 0.0051, 0.5673], ["O", 0.6628, 0.0862, 0.9125], ["Dy", 0.5287, 0.1457, 0.9319], ["O", 0.9748, 0.9823, 0.9688], ["O", 0.1312, 0.6089, 0.6577], ["O", 0.0553, 0.5394, 0.7688], ["O", 0.9378, 0.8349, 0.7933], ["Dy", 0.8182, 0.4914, 0.9434], ["O", 0.2426, 0.4816, 0.9195], ["Dy", 0.3649, 0.757, 0.6675], ["O", 0.849, 0.1793, 0.9671], ["Dy", 0.795, 0.6973, 0.8287], ["Ba", 0.9281, 0.111, 0.8644], ["O", 0.7934, 0.7199, 0.6731], ["O", 0.8409, 0.3058, 0.8495], ["O", 0.4865, 0.3748, 0.6695], ["Dy", 0.8158, 0.4641, 0.592], ["Ba", 0.1383, 0.9001, 0.8679], ["Dy", 0.2575, 0.7359, 0.8006], ["O", 0.3328, 0.6702, 0.5665], ["O", 0.018, 0.031, 0.5656], ["Ba", 0.7442, 0.9564, 0.9393], ["Ba", 0.5388, 0.0712, 0.8293], ["O", 0.3208, 0.593, 0.7315], ["Dy", 0.9407, 0.6684, 0.7673], ["O", 0.4906, 0.4691, 0.5644], ["O", 0.5791, 0.8516, 0.6886], ["Dy", 0.1981, 0.703, 0.7331], ["Dy", 0.6982, 0.5053, 0.6503], ["O", 0.8802, 0.6457, 0.8647], ["O", 0.6539, 0.32, 0.5646], ["O", 0.3786, 0.6663, 0.9678], ["Dy", 0.938, 0.4052, 0.8098], ["O", 0.1505, 0.1017, 0.8414], ["O", 0.206, 0.8405, 0.7664], ["Dy", 0.1521, 0.0405, 0.9415], ["O", 0.584, 0.521, 0.8164], ["O", 0.9153, 0.3116, 0.7109], ["Ba", 0.4031, 0.0992, 0.6745], ["O", 0.8351, 0.1679, 0.5664], ["O", 0.1743, 0.3314, 0.9678], ["Ba", 0.6475, 0.0909, 0.6063], ["O", 0.8441, 0.0753, 0.6692], ["O", 0.6228, 0.3363, 0.6189], ["O", 0.7127, 0.9592, 0.7417], ["O", 0.9784, 0.65, 0.7209], ["O", 0.9298, 0.3215, 0.6207], ["O", 0.1431, 0.3131, 0.6721], ["Dy", 0.7851, 0.412, 0.7165], ["O", 0.5085, 0.9956, 0.9661], ["O", 0.1553, 0.8475, 0.9661], ["O", 0.7152, 0.4977, 0.7523]]}, "definitions": "The barrier for holes is the channel's valence edge less the insulator's, and that for electrons is the insulator's conduction edge less the channel's. By our own rule, the glass's valence edge passes over one filled level for every 20 anions, which in oxides usually puts it 0.2 to 0.7 eV under the highest, and with nitrogen can put it further. Its conduction edge passes over up to as many empty levels that are spread over fewer than ten atoms.", "run_times": ["r²SCAN and HSE06 on the channel's crystal in our DFT code (8 atoms): 8 s on 16 vCPUs (Intel Xeon).", "melt, quench and vibrations of the glass with PET-MAD, 6 runs (92 atoms): 1,595 to 1,650 s each on 4 vCPUs (AMD EPYC).", "r²SCAN relaxation of the glass in our DFT code, 6 runs (92 atoms): 220 to 432 s each on 16 vCPUs (Intel Xeon).", "levels of the glass in our DFT code, once with HSE06 and twice with dielectric-dependent PBE0, 6 runs (92 atoms): 389 to 775 s each on 16 vCPUs (Intel Xeon).", "melt and quench of the insulator on the channel with PET-MAD, 10 runs (272 atoms): 1,109 to 1,597 s each on 16 vCPUs (AMD EPYC).", "r²SCAN relaxation of the stack in our DFT code, 10 runs (368 atoms): 346 to 741 s each on 16 vCPUs (Intel Xeon)."]}